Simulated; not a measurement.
{"formula": "Fe4Pt5Cu", "space_group": "P4/mmm", "property": "electric field gradients and quadrupole couplings", "method": {"name": "r²SCAN", "program": "dft", "known_error": "These runs use the DFT code's usual PAW data, as the ground state did."}, "notes": ["The gradients are for atoms at rest. Vzz is the tensor's principal value of largest size. A coupling is the size of eQVzz/h, for the isotope's tabulated quadrupole moment Q (Stone, IAEA, INDC(NDS)-0833, 2021). A site's number counts its element's sites in the structure's order.", "Spin–orbit coupling is left out, which can move the gradients at and beside Pt. In our tests it moved some heavy elements' by next to nothing, and Bi's in Bi₂Se₃ by over half.", "The gradients are those of the magnetic state, whose order, uneven filling of the orbitals or slight distortion can give a site a gradient or an asymmetry that the structure's symmetry forbids. Where it makes a site's atoms differ, the largest is given. An NQR line leaves out the hyperfine field of that order, which would split it.", "The remaining notes are on the crystal's structure and ground state.", "r²SCAN puts the magnetic metals Cr, Fe and Co too low in energy beside many of their compounds, so one that has been made can seem unstable, most of all where that element is among its competing phases.", "r²SCAN can give a metal moments that are too large, or that the real one lacks, and can choose the wrong order."], "caution": "Some of these results are doubtful; see the notes after them.", "structure": {"cell": {"a": 2.741, "c": 18.391}, "sites": [["Fe", "2g", 0, 0, 0.1009], ["Fe", "2g", 0, 0, 0.3029], ["Pt", "1c", 0.5, 0.5, 0], ["Pt", "2h", 0.5, 0.5, 0.2017], ["Pt", "2h", 0.5, 0.5, 0.4012], ["Cu", "1b", 0, 0, 0.5]], "relaxed_in": "r²SCAN", "starting_structure": "a calculated one from the Alexandria database"}, "values": {"sites": {"Fe1": {"Vzz_1e21_V_per_m2": 2.63, "asymmetry": 0.0}, "Fe2": {"Vzz_1e21_V_per_m2": 1.94, "asymmetry": 0.0}, "Pt1": {"Vzz_1e21_V_per_m2": 8.19, "asymmetry": 0.0, "Vzz_axis": "along c"}, "Pt2": {"Vzz_1e21_V_per_m2": 7.0, "asymmetry": 0.0, "Vzz_axis": "along c"}, "Pt3": {"Vzz_1e21_V_per_m2": 12.2, "asymmetry": 0.0, "Vzz_axis": "along c"}, "Cu": {"Vzz_1e21_V_per_m2": -0.5, "asymmetry": 0.0, "isotope": "63Cu", "quadrupole_coupling_size_MHz": 2.67, "highest_NQR_line_MHz": 1.34}}}, "ground_state": {"method": "r²SCAN", "program": "dft", "energy_above_hull_meV_per_atom": 18, "magnetic_order": "ferromagnetic"}, "notes_on_the_results": {"notes": ["By Löwdin's projections in the DFT code, Pt1's d orbitals hold 9.06 electrons, and dxy + dx²−y² − (dxz + dyz)/2 − dz² is −0.05, with z along the axis of Vzz; Pt2's d orbitals hold 9.06 electrons, and dxy + dx²−y² − (dxz + dyz)/2 − dz² is −0.06, with z along the axis of Vzz; Pt3's d orbitals hold 9.10 electrons, and dxy + dx²−y² − (dxz + dyz)/2 − dz² is −0.06, with z along the axis of Vzz. These counts move charge from anions to cations, so they compare only between sites with like neighbours, and to about 0.03 electron. A positive imbalance makes Vzz more positive, but uneven p orbitals, which aren't counted, often outweigh it.", "The gradient at Pt1, Pt2 and Pt3 is what is left of large parts that cancel.", "At Fe1, Fe2 and Cu, a coarser mesh of k-points may change the gradient by up to a quarter, or by 0.04 × 10²¹ V/m² where it is small.", "We haven't compared a gradient at Pt1, Pt2 and Pt3 with measurement, so the known error doesn't cover it."]}, "run_times": {"this_property": ["r²SCAN single point with electric field gradients (10 atoms, 2,700 k-points, spin-polarised): 1.9 min on 16 vCPUs (Intel Xeon).", "r²SCAN single point with electric field gradients on a coarser k-mesh as a check (10 atoms, 1,352 k-points, spin-polarised): 1.9 min on 4 vCPUs (Intel Xeon).", "r²SCAN single point (10 atoms, 676 k-points, spin-polarised): 43 s on 16 vCPUs (AMD EPYC).", "Together these used 50 vCPU-minutes."]}}